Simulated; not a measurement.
{"formula": "Rb4TlCu3F12", "space_group": "Im-3m", "property": "Bader charges", "method": {"name": "r²SCAN+U (U = 3 eV on Cu), with Bader's analysis of the density", "program": "our DFT code", "known_error": "In our tests on over 100 crystals, our DFT code's and VASP's mean charges of an element differed by 0.01 e in the median, and by about 0.3 e at most, in perchlorates, where our DFT code's match a calculation with all the electrons."}, "notes": ["Sites are numbered by element in the order of the structure's list, and are given only where an element's atoms differ by 0.05 e or more.", "A Bader charge is not an oxidation state: in a salt it's usually smaller, and in an alloy it also counts how the atoms share the space.", "Our own script averages the atoms' charges, and gives any maximum of the density on a bond between two like atoms of a non-metal or metalloid to those atoms.", "The values leave out spin–orbit coupling.", "The remaining notes are on the crystal's structure and ground state.", "In our tests on five chlorides and bromides, the gap in r²SCAN with a U was up to 1.5 eV too narrow. We have tested no fluoride, whose gap may be several eV too narrow.", "r²SCAN+U can choose the wrong magnetic order, or give one to a crystal that really has none.", "Where Cu is beyond divalent, the gap and the moments can be false: r²SCAN with a U gave both to LaCuO₃, whose films are paramagnetic metals (Wang et al., arXiv:2504.07369, 2025)."], "values": {"mean_charges_e": {"Rb": 0.9, "Tl": 1.43, "Cu": 1.43, "F": -0.78}, "charges_of_unlike_sites_e": {"F1": -0.8, "F2": -0.75}, "mean_basin_volumes_Å3": {"Rb": 23.1, "Tl": 18.1, "Cu": 8.8, "F": 13.8}}, "structure": {"cell": {"a": 8.452}, "sites": [["Rb", "8c", 0.25, 0.25, 0.25], ["Tl", "2a", 0, 0, 0], ["Cu", "6b", 0, 0.5, 0.5], ["F", "12d", 0.25, 0, 0.5], ["F", "12e", 0.2748, 0, 0]], "relaxed_in": "r²SCAN+U (U = 3 eV on Cu)", "starting_structure": "a calculated one from the Alexandria database"}, "ground_state": {"method": "r²SCAN+U", "program": "our DFT code", "energy_above_hull_meV_per_atom": 64, "magnetic_order": "ferromagnetic"}, "notes_on_the_results": {"notes": ["The remaining notes are on the crystal's structure and ground state.", "The gap depends on the magnetic order: on the k-points of the final runs in r²SCAN+U, an order with opposed spins at +1.4 meV per Cu has a gap about 0.5 eV wider than the given order's."]}, "run_times": {"this_property": ["Our DFT code, r²SCAN+U single point with Bader charges (20 atoms, 6×6×6 k-mesh, spin-polarised): 31 s on 16 vCPUs (Intel Xeon)."]}}